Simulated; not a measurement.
{"formula": "Ag(HF2)2", "space_group": "Fddd", "property": "relaxed structure and formation energy", "method": {"name": "r²SCAN+rVV10", "program": "dft", "known_error": "On molecular and organic crystals with hydrogen in our tests, none with a Hubbard U, it put 14 formation energies 0.1 eV per atom below their measured enthalpies, and made volumes 5% too small, on average. Its competing phases and elements may have used any of our builds. Put on one zero, their energies agreed within 0.13 meV per atom in nine of ten, but about one magnetic run in fifty ended in another state."}, "notes": ["A learned potential took the relaxation's first steps, and DFT finished it. No distortion of lower symmetry was looked for, except any that an order of spins or orbitals brings, so the crystal may be unstable against one.", "The hull is built from a list of measured and predicted phases of these elements, in the same method. Most of those were relaxed by a learned potential and then loosely by DFT, which in a few left the potential's cell as it was.", "In our tests the cohesive energies of 22 transition metals missed by 0.4 eV per atom on average, and a compound carries its elements' errors in proportion.", "The formation energy leaves out zero-point energy, which matters with so much hydrogen.", "The formation energy is relative to fcc Ag, H₂ molecules and F₂ molecules.", "Our list of phases has no other structure of this formula, so none was compared.", "A non-collinear magnetic order, of which none was calculated, may be lower.", "Its gap is called direct or indirect in the zone of the magnetic cell, which is twice as large as the crystal's primitive cell and folds its bands.", "Without a U, the gap in r²SCAN+rVV10 of a compound with moments on an open d shell can be several times too narrow.", "r²SCAN+rVV10 can choose the wrong magnetic order, or give one to a crystal that really has none."], "structure": {"origin_choice": 2, "cell": {"a": 5.217, "b": 10.018, "c": 11.518}, "sites": [["Ag", "8a", 0.125, 0.125, 0.125], ["H", "16g", 0.125, 0.125, 0.5026], ["F", "32h", 0.0904, 0.3595, 1.0041]], "relaxed_in": "r²SCAN+rVV10", "before_relaxation": {"source": "a calculated one, made by putting other elements into a structure from the Materials Project or the Crystallography Open Database and relaxing it with the learned potential PET-OMat", "space_group": "Fddd", "origin_choice": 2, "cell": {"a": 5.252, "b": 11.087, "c": 12.168}, "sites": [["Ag", "8a", 0.125, 0.125, 0.125], ["H", "16g", 0.125, 0.125, 0.5079], ["F", "32h", 0.0899, 0.3582, 0.9987]]}}, "values": {"formation_energy_eV_per_atom": -1.483, "energy_above_hull_meV_per_atom": 51, "cohesive_energy_eV_per_atom": 3.11, "band_gap_eV": 1.28, "gap_is_direct": true, "least_direct_gap_eV": 1.28, "density_g_per_cm3": 4.1, "volume_Å3_per_atom": 10.75, "magnetic_order": "antiferromagnetic", "kind_of_order_is_decided_in_this_method": true, "net_moment_μB_per_formula_unit": 0.0, "dimensions_of_bonding": 1, "is_polar": false, "nearest_neighbours_Å": {"H–F": 1.14, "Ag–F": 2.11}, "neighbours": {"Ag": "8 F (4 at 2.11 and 4 at 2.74 Å)", "H": "2 F at 1.14 Å (172° apart)", "F": "1 H at 1.14 Å and 2 Ag at 2.11 and 2.74 Å (Ag–F–Ag 112°)"}, "lowest_mixture_of_other_formulas": [{"formula": "HF", "space_group": "Cmc2_1", "share_of_atoms": 0.571, "formation_energy_eV_per_atom": -1.678, "structure_is_from": "our own calculations"}, {"formula": "AgF2", "space_group": "Pbca", "share_of_atoms": 0.429, "formation_energy_eV_per_atom": -1.343, "structure_is_from": "the Materials Project"}], "energy_above_that_mixture_meV_per_atom": 51}, "notes_on_the_results": {"notes": ["Through its 8 F, Ag shares edges with 4 Ag.", "The strongest bonds, judged by their lengths, form chains, and the shortest contact between those is H–F at 2.67 Å. Between atoms other than H it is Ag–F at 2.74 Å.", "In its magnetic order, a distortion strains the crystal by up to 1.7% and shifts atoms by up to 0.06 Å, which is averaged out in the structure that is given. Before that averaging, Ag has 8 F (4 at 2.08 to 2.14 and 4 at 2.69 to 2.79 Å)."]}, "run_times": {"relaxation_and_ground_state": ["The learned potential PET-MAD, first guess at the structure, which DFT may not use (14 atoms): 14 s on 4 vCPUs (Intel Xeon).", "r²SCAN+rVV10 single point, 6 runs (14 atoms): from 7 s (96 k-points, light settings) to 47 s (108 k-points, spin-polarised, light settings) on 4 vCPUs (Intel Xeon), summing to 2.2 min.", "r²SCAN+rVV10 single point, 11 runs (spin-polarised): from 4 s (28 atoms, 54 k-points, light settings) to 23 s (28 atoms, 96 k-points, light settings) on 16 vCPUs, summing to 2.2 min.", "r²SCAN+rVV10 relaxation, 4 runs (spin-polarised): from 11 s (14 atoms, 256 k-points, 2 steps) to 53 s (28 atoms, 40 k-points, 20 steps) on 16 vCPUs (Intel Xeon), summing to 1.8 min.", "r²SCAN+rVV10 single point with band energies, 3 runs (28 atoms, 140 k-points, spin-polarised): from 33 s (bands at 53 k-points) to 95 s (bands at 129 k-points) on 16 vCPUs (Intel Xeon), summing to 2.8 min.", "Together these used 2.0 vCPU-hours."]}}